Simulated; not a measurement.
{"formula": "KTcO4", "space_group": "I4_1/a", "property": "lattice thermal conductivity", "of": {"temperature_K": 600}, "method": {"name": "the phonons' Boltzmann equation with three-phonon, four-phonon and isotope scattering, and wave-like tunnelling between branches, on forces from r²SCAN", "program": "The DFT code, phono3py 4.13 and FourPhonon 1.3, with our own scripts for the force constants", "known_error": "In our tests near 300 K, some in PBEsol, crystals that were too anharmonic for this method or had imaginary modes came out at 0.3 to 4 times the measured value."}, "notes": ["The crystal is taken as perfectly ordered, and any mixing of its elements on one kind of site, as in a solid solution, would usually lower the conductivity, and greatly if their masses differ widely.", "Tc is taken as one isotope, and the defects that radioactive decay leaves in a real crystal, which lower its conductivity, are left out.", "Wavevectors q are in the reciprocal axes of the conventional cell.", "The remaining notes are on the crystal's structure and ground state.", "The gap in r²SCAN is typically 20 to 30% too narrow, by our tests."], "caution": "Some of these results are doubtful; see the notes after them.", "values": {"conductivity_W_per_m_K": null}, "structure": {"origin_choice": 2, "cell": {"a": 5.657, "c": 12.62}, "sites": [["K", "4a", 0, 0.25, 0.125], ["Tc", "4b", 0, 0.25, 0.625], ["O", "16f", 0.1198, 0.0314, 0.7024]], "relaxed_in": "r²SCAN", "starting_structure": "a calculated one from the Materials Project"}, "ground_state": {"method": "r²SCAN", "program": "dft", "energy_above_hull_meV_per_atom": 0, "magnetic_order": "none"}, "notes_on_the_results": {"notes": ["The conductivity isn't settled, since the calculation gives its phonons a mean width of 18.6% of their frequencies, counting none as over 100%, which is too wide for the method, whose limit is 8%. That width may be the method's error, since the crystal has stiff bonds, with phonons up to 968 cm⁻¹, and where such bonds swing, as in a molecular ion, this method can overstate four-phonon scattering. Without four-phonon scattering, whose calculated rates are unsure once they are so high, the mean width would be 4.0%. The fitted force constants give no imaginary phonon.", "The solution itself came to 0.65 W/(m K), as a mean over directions. That and the figures below may be far off, and count as no values. In our tests, crystals that were too anharmonic mostly came out at 0.4 to 0.9 times their measured conductivities, but CuI at 4 times. The force constants were fitted to the forces in 118 randomly displaced supercells, with Born charges found by perturbation theory with r²SCAN.", "The conductivity is the same in every direction, to within 0.1%.", "The heat capacity is 2.24 MJ/(m³ K). In displacements as large as classical thermal motion's, the cubic forces are 20% of the harmonic ones. The strongest bonds set that figure, which says little of a loosely held atom. Over all the modes, most of which carry little heat, the phonons' widths are on average 18.6% of their frequencies, and would be 4.0% without four-phonon scattering. Four-phonon collisions make 33% of the scattering of those that carry the heat.", "Half of the heat is carried by phonons below 36 cm⁻¹, and nine tenths below 118, in a spectrum that reaches 968 and whose widest gap runs from 373 to 898. Half is carried by free paths of over 3.2 nm, in modes that hold 0.84% of the heat capacity. Half is carried by phonons that are faster than 1.9 km/s, and half by those that live longer than 1.6 ps. These medians follow whichever modes still carry the heat, so more scattering can raise them.", "By frequency, in steps of 50 cm⁻¹ from zero, the shares of the heat are 69, 20, 3, 0, 0, 0 and 3%, with 5% above 350. By branch, counted from the lowest at each wavevector, the first 6 carry 31, 24, 27, 3, 2 and 1%, and the other 30 together 12%.", "These are the 8 modes with the largest shares of the heat on this mesh of 810 wavevectors, each with its number of equivalent wavevectors, its frequency, speed and lifetime, and their joint share: branch 3 at q = (1/9, 0, 0), ×4, 23 cm⁻¹, 3.5 km/s, 5.8 ps, 5.0%; branch 3 at q = (1/9, 0, 1/5), ×8, 30 cm⁻¹, 3.4 km/s, 3.2 ps, 4.2%; branch 3 at q = (0, 0, 1/5), ×2, 18 cm⁻¹, 3.4 km/s, 10 ps, 3.2%; branch 1 at q = (1/9, 1/9, 0), ×4, 16 cm⁻¹, 2.1 km/s, 12 ps, 3.1%; branch 1 at q = (1/9, 0, 1/5), ×8, 15 cm⁻¹, 1.8 km/s, 7.8 ps, 2.8%; branch 2 at q = (1/9, 0, 0), ×4, 14 cm⁻¹, 2.1 km/s, 7.5 ps, 2.4%; branch 1 at q = (1/9, 0, 0), ×4, 14 cm⁻¹, 2.5 km/s, 5.2 ps, 2.4%; branch 1 at q = (1/9, 1/9, 1/5), ×8, 19 cm⁻¹, 1.8 km/s, 6.6 ps, 2.1%. The modes nearest Γ also stand for the longer waves that the mesh misses, so their shares, and those of the lowest frequencies, depend on the mesh. The four-phonon rates are sampled at random, so the lifetime and share of a mode that is scattered mostly that way can be far off.", "It would be 158% higher without four-phonon scattering, the same with one isotope of each element, and the same by relaxation times, which treat every collision as resisting the flow. The rise without four-phonon scattering is more than those collisions' share suggests, partly since it rests on modes with little other scattering, which are sampled coarsely. Tunnelling between modes gives 57% of it, or 0.37 W/(m K), which is left out of the shares of the heat above. Our own correction for the longest sound waves, which phono3py's mesh samples poorly, gives 6% of the conductivity. In grains of 100 nm, whose walls scatter every phonon, it is 0.63 W/(m K), or 97% as much. That includes 0.37 W/(m K) of tunnelling, which was calculated again with the walls' scattering added to the modes' widths. Of the heat in those grains, tunnelling aside, half is carried below 38 cm⁻¹ and nine tenths below 130, and the lowest three branches carry 81%. Tunnelling isn't calculated again for the mean values without four-phonon scattering and with one isotope of each element, but is held at 0.37 W/(m K).", "By the fitted force constants, the lowest optical mode at Γ is 68 cm⁻¹, moving the atoms mostly along c, with 59% of its kinetic energy on Tc, 29% on O and 11% on K; and the lowest mode of the waves that double the cell, at the zone-boundary point q = (0, 0, 1), is 45 cm⁻¹, moving the atoms mostly perpendicular to c, with 43% of its kinetic energy on Tc, 42% on O and 15% on K. A mode can be low because its atoms are heavy, so these shares needn't show which atom is held most loosely.", "At 600 K its phonons are strongly damped. Heat then also shifts their frequencies, which is left out, and can change the value by a third or more. The widths and the four-phonon share may be too high, and the conductivity too low, since the crystal has stiff bonds, with phonons up to 968 cm⁻¹, and where such bonds swing, as in a molecular ion, this method can overstate four-phonon scattering.", "A separate calculation of its harmonic spectrum, by frozen waves, found no imaginary mode at its own wavevectors.", "The remaining notes are on the crystal's structure and ground state.", "Learned potentials relaxed some other structures of this formula and put them higher, and DFT didn't calculate them, so one may still be lower."]}, "run_times": {"this_property": ["Drawing of randomly displaced supercells: 2 s on 4 vCPUs (AMD EPYC).", "r²SCAN single point, 56 runs: from 7 s (48 atoms, 2×2×2 k-mesh) to 14 s (60 atoms, 9 k-points) on 16 vCPUs (AMD EPYC), summing to 8.9 min.", "r²SCAN single point, 66 runs: from 8 s (36 atoms, 4 k-points) to 26 s (36 atoms, 12 k-points) on 4 vCPUs (AMD EPYC), summing to 19 min.", "r²SCAN DFPT permittivity and Born charges with their ground state (12 atoms, 4×4×4 k-mesh, further k-points of its own for the field's response): 9 s on 16 vCPUs (AMD EPYC).", "phono3py and FourPhonon, phonon Boltzmann transport with three-phonon scattering and randomly sampled four-phonon processes, after a fit of force constants to given forces (12 atoms, 810 three-phonon q-points): 4.6 min on 16 vCPUs (Intel Xeon).", "Together these used 4.9 vCPU-hours."]}}